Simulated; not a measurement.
{"formula": "Sr2Pd4Sn3", "space_group": "Cmce", "property": "relaxed structure and formation energy", "method": {"name": "r²SCAN", "program": "dft", "known_error": "On alloys and other crystals with few anions or none in our tests, it missed measured formation enthalpies by 0.05 eV per atom and volumes by 1.5% on average. Its competing phases and elements may have used any of our builds. Put on one zero, their energies agreed within 0.13 meV per atom in nine of ten, but about one magnetic run in fifty ended in another state."}, "notes": ["A learned potential took the relaxation's first steps, and DFT finished it. No distortion of lower symmetry was looked for, except any that an order of spins or orbitals brings, so the crystal may be unstable against one.", "The values with spin–orbit coupling rest on a further run, with no atom moved. All the others leave it out.", "The hull is built from a list of measured and predicted phases of these elements, in the same method. Most of those were relaxed by a learned potential and then loosely by DFT, which in a few left the potential's cell as it was.", "In our tests the cohesive energies of 22 transition metals missed by 0.4 eV per atom on average, and a compound carries its elements' errors in proportion.", "The states at the Fermi level are averaged over about 0.1 eV.", "A label such as Pd1 counts that element's sites, in the structure's order.", "The formation energy is relative to fcc Sr (ferromagnetic in r²SCAN, unlike the real metal; the moments lower that metal by about 8 meV per Sr atom), fcc Pd (ferromagnetic in r²SCAN, unlike the real metal; the moments lower that metal by about 10 meV per Pd atom) and grey Sn.", "Our list of phases has no other structure of this formula, so none was compared.", "r²SCAN puts grey tin, the reference for Sn, about 0.1 eV per atom too far below white tin, the metal (against the real difference in Mehl et al., arXiv:2010.07168). So a metal's formation energy can be about 0.1 eV too high for each Sn atom, as our fit to measured intermetallics also finds, with a wide scatter. That changes its energy above the hull only where elemental Sn is a competing phase."], "structure": {"cell": {"a": 6.304, "b": 16.612, "c": 7.542}, "sites": [["Sr", "8f", 0, 0.1011, 0.4146], ["Pd", "8e", 0.25, 0.4277, 0.25], ["Pd", "8f", 0, 0.1711, 0.0118], ["Sn", "4a", 0, 0, 0], ["Sn", "8e", 0.25, 0.2628, 0.25]], "relaxed_in": "r²SCAN", "before_relaxation": {"source": "a calculated one from the Alexandria database", "space_group": "Cmce", "cell": {"a": 6.362, "b": 16.74, "c": 7.59}, "sites": [["Sr", "8f", 0, 0.1012, 0.4134], ["Pd", "8e", 0.25, 0.4281, 0.25], ["Pd", "8f", 0, 0.1702, 0.0128], ["Sn", "4a", 0, 0, 0], ["Sn", "8e", 0.25, 0.2629, 0.25]]}}, "values": {"formation_energy_eV_per_atom": -0.714, "energy_above_hull_meV_per_atom": 31, "cohesive_energy_eV_per_atom": 4.02, "band_gap_eV": 0.0, "states_at_fermi_level_per_eV_per_atom": 0.43, "unenhanced_sommerfeld_coefficient_mJ_per_K2_per_mol_of_atoms": 1.01, "density_g_per_cm3": 8.05, "volume_Å3_per_atom": 21.94, "magnetic_order": "none", "formation_energy_with_spin_orbit_eV_per_atom": -0.71, "band_gap_with_spin_orbit_eV": 0.0, "states_at_fermi_level_with_spin_orbit_per_eV_per_atom": 0.43, "dimensions_of_bonding": 3, "is_polar": false, "nearest_neighbours_Å": {"Pd–Sn": 2.74, "Sr–Pd": 3.02}, "neighbours": {"Sr": "7 Pd at 3.02 to 3.51 Å, 7 Sn at 3.35 to 3.74 Å and 1 Sr at 3.60 Å", "Pd1": "3 Sn at 2.74 Å, 4 Pd (2 at 3.01 and 2 at 3.15 Å) and 4 Sr (2 at 3.02 and 2 at 3.51 Å)", "Pd2": "5 Sn (2 at 2.75, 2 at 2.83 and 1 at 2.84 Å), 2 Pd at 3.01 Å and 3 Sr (1 at 3.25 and 2 at 3.40 Å)", "Sn1": "6 Pd (4 at 2.74 and 2 at 2.84 Å) and 6 Sr (2 at 3.55 and 4 at 3.63 Å) [icosahedron]", "Sn2": "5 Pd (1 at 2.74, 2 at 2.75 and 2 at 2.83 Å), 2 Sn at 3.15 Å and 4 Sr (2 at 3.35 and 2 at 3.74 Å)"}, "lowest_mixture_of_other_formulas": [{"formula": "SrPd2Sn2", "space_group": "P2_1/m", "share_of_atoms": 0.556, "formation_energy_eV_per_atom": -0.747, "structure_is_from": "OQMD"}, {"formula": "SrPd2Sn", "space_group": "Pnma", "share_of_atoms": 0.444, "formation_energy_eV_per_atom": -0.744, "structure_is_from": "Alexandria"}], "energy_above_that_mixture_meV_per_atom": 31}, "notes_on_the_results": {"notes": ["The relaxed crystal is itself among the listed phases, one from Alexandria.", "No lower state came from starting with parallel spins."]}, "run_times": {"relaxation_and_ground_state": ["The learned potential PET-MAD, first guess at the structure, which DFT may not use (18 atoms): 12 s on 4 vCPUs (AMD EPYC).", "r²SCAN single point (18 atoms, 24 k-points, spin-polarised): 7 s on 16 vCPUs (AMD EPYC).", "r²SCAN single point, 4 runs (18 atoms): from 41 s (96 k-points, spin-polarised, light settings) to 79 s (216 k-points) on 4 vCPUs (Intel Xeon), summing to 3.5 min.", "r²SCAN relaxation (18 atoms, 120 k-points, 5 steps): 22 s on 16 vCPUs (AMD EPYC).", "r²SCAN relaxation (18 atoms, 216 k-points, 4 steps): 4 s on one H100 GPU.", "r²SCAN single point with band energies (18 atoms, 120 k-points, bands at 116 k-points): 18 s on 16 vCPUs (AMD EPYC).", "r²SCAN single point with density of states (18 atoms, 48 k-points, 384-point k-mesh for the density of states): 85 s on 4 vCPUs (AMD EPYC).", "r²SCAN+SOC single point with density of states (18 atoms, 48 k-points, 384-point k-mesh for the density of states): 58 s on 16 vCPUs (AMD EPYC).", "Together these used 48 vCPU-minutes and 4 s of an H100."]}}